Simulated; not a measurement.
{"series": "Single impacts of H at 5 eV on amorphous SiO₂ with 4.1 Si–CH₃ per nm², along the normal", "what_changes": "the aim", "about": "These values are gathered from the members' own records, and the series may have further members that aren't given here. A pair of members is compared in the methods that have both. The methods disagree on it if two put it in opposite orders, each by more than any stated margin, and it's otherwise too close to tell if one is within that margin. Signs are counted likewise. A percentage is null where the mean size is within the margin. Agreement between methods doesn't show that they're right.", "quantities": [{"quantity": "the share of its energy that the projectile takes away, in %", "methods_and_checks": ["Each value is from one trajectory of a neutral atom into a slab at rest, by Born–Oppenheimer dynamics in VASP in the functional that is named. It hasn't been checked against measurements. The periodic cells are small, which can change what leaves and the damage. Such cells were tested against much larger ones with Ar, on a learned potential. Where either cell lost an atom off its top, both lost as many in about 70%. The counts of broken bonds differed by 28% of their mean. Bonds are judged by distance."], "members": [{"member": "a point 0.1 Å from the highest Si atom", "note": "In r²SCAN: The H is reflected, and keeps 4.45 eV (89.0% of its energy). Nothing else leaves within 83 fs. No bond is left broken or new.", "r²SCAN": 89.0}, {"member": "point 1 of an evenly scattered sequence", "note": "In r²SCAN: The H stays, and once relaxed lies 5.3 Å beneath the host's top, 2.15 Å from the nearest O. Nothing leaves within 238 fs. Once relaxed, the slab's remaining atoms are within 0.4 Å of their places, and no bond between them is broken or new. Its own record lists a doubt.", "r²SCAN": 0.0}]}, {"quantity": "the projectile's greatest depth beneath the host's highest atom, in Å", "methods_and_checks": ["Each value is from one trajectory of a neutral atom into a slab at rest, by Born–Oppenheimer dynamics in VASP in the functional that is named. It hasn't been checked against measurements."], "members": [{"member": "a point 0.1 Å from the highest Si atom", "r²SCAN": -0.66}, {"member": "point 1 of an evenly scattered sequence", "note": "Its own record lists a doubt.", "r²SCAN": 6.24}]}, {"quantity": "the greatest kinetic energy of any of the slab's atoms, in eV", "methods_and_checks": ["Each value is from one trajectory of a neutral atom into a slab at rest, by Born–Oppenheimer dynamics in VASP in the functional that is named. It hasn't been checked against measurements."], "members": [{"member": "a point 0.1 Å from the highest Si atom", "r²SCAN": 0.16}, {"member": "point 1 of an evenly scattered sequence", "note": "Its own record lists a doubt.", "r²SCAN": 0.26}]}, {"quantity": "the potential energy at the step with the greatest force on the projectile, in eV", "methods_and_checks": ["Single points in VASP on structures from one r²SCAN trajectory for each member, counted from the slab at rest and the projectile far away. All the methods share those structures, and what an impact leaves is partly chance, so their agreement doesn't make a jump between members a trend. No such energy has been checked against a measurement."], "members": [{"member": "a point 0.1 Å from the highest Si atom", "r²SCAN": 3.99, "r²SCAN+rVV10": 3.97, "PBEsol": 3.81, "RPBE": 4.17}, {"member": "point 1 of an evenly scattered sequence", "note": "Its own record lists a doubt.", "r²SCAN": 3.47, "r²SCAN+rVV10": 3.39, "PBEsol": 2.93, "RPBE": 3.54}], "agreement": {"margin": 0.2, "all methods": {"on_each_member's_sign": {"agree": 2, "disagree": 0}, "on_each_pair's_order": {"agree": 1, "disagree": 0}}, "r²SCAN+rVV10 against r²SCAN": {"on_each_member's_sign": {"agree": 2, "disagree": 0}, "on_each_pair's_order": {"agree": 1, "disagree": 0}, "mean_difference": -0.05, "mean_absolute_difference_as_percent_of_the_mean_size": 1.3, "mean_absolute_difference_in_changes_between_members_as_percent_of_their_mean_size": 11.5}, "PBEsol against r²SCAN": {"on_each_member's_sign": {"agree": 2, "disagree": 0}, "on_each_pair's_order": {"agree": 1, "disagree": 0}, "mean_difference": -0.36, "mean_absolute_difference_as_percent_of_the_mean_size": 9.7, "mean_absolute_difference_in_changes_between_members_as_percent_of_their_mean_size": 69.2}, "RPBE against r²SCAN": {"on_each_member's_sign": {"agree": 2, "disagree": 0}, "on_each_pair's_order": {"agree": 1, "disagree": 0}, "mean_difference": 0.125, "mean_absolute_difference_as_percent_of_the_mean_size": 3.4, "mean_absolute_difference_in_changes_between_members_as_percent_of_their_mean_size": 21.2}}}]}